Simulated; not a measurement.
{"formula": "Sr2Ge3O8", "space_group": "C2/m", "property": "core-level binding energy in X-ray photoemission", "of": {"line": "O 1s"}, "method": {"name": "HSE06 without the valence electrons' spin–orbit coupling, with a core electron taken out of one atom in a supercell of 78 atoms, and the valence electrons relaxed (ΔSCF)", "program": "dft", "known_error": "In our tests without moments, this calculation in HSE06 missed 25 measured lines of B to Ti by 0.45 eV on average, mostly on the low side."}, "notes": ["The hole leaves the supercell charged. The DFT code adds 0.61 eV for its periodic images, with the electrons' permittivity of 3.2 to 3.5 that it gives in r²SCAN.", "Counted from the valence band's top, an energy tells as much of that top as of the atom's charge, and a spectrum that is counted from the Fermi level would lie higher.", "The sites of O are numbered as the structure lists them, and a value without a site is the mean over its atoms.", "The energies are the calculation's own, with no measured line to set their scale. In the supercell, the DFT code's search for a lower state of the electrons was off. Satellites, vibrations and surfaces are left out.", "The remaining notes are on the crystal's structure and ground state.", "The gap in r²SCAN is typically 20 to 30% too narrow, by our tests."], "structure": {"cell": {"a": 11.768, "b": 5.973, "c": 4.969, "beta": 109.83}, "sites": [["Sr", "4i", 0.2778, 0, 0.8312], ["Ge", "2a", 0, 0, 0], ["Ge", "4h", 0, 0.2639, 0.5], ["O", "4i", 0.0936, 0, 0.3969], ["O", "4i", 0.3983, 0, 0.5256], ["O", "8j", 0.0904, 0.218, 0.8828]], "relaxed_in": "r²SCAN", "starting_structure": "a calculated one from the Alexandria database"}, "values": {"binding_energy_from_the_valence_band_top_eV": 526.81, "binding_energy_from_the_valence_band_top_by_site_eV": {"O1": 526.94, "O2": 526.76, "O3": 526.77}, "counted_from": "the valence band's top"}, "ground_state": {"method": "r²SCAN", "program": "dft", "energy_above_hull_meV_per_atom": 51, "magnetic_order": "none"}, "notes_on_the_results": {"notes": ["The same calculation in plain r²SCAN gives a mean of 528.34 eV. Part of that difference is the core's own, and alike in all of the element's crystals."]}, "run_times": {"this_property": ["HSE06 single point (13 atoms, 30 k-points): 12 s on 16 vCPUs (AMD EPYC).", "r²SCAN DFPT permittivity and Born charges with their ground state (13 atoms, 60 k-points, further k-points of its own for the field's response): 12 s on 16 vCPUs (AMD EPYC).", "pydefect, image-charge correction: 1 s on 4 vCPUs (AMD EPYC).", "HSE06 ΔSCF core-level binding energy from a ground state and a spin-polarised core-hole run, 3 runs (78 atoms, 5 k-points): 34 to 51 min each on 16 vCPUs (AMD EPYC), summing to 2.0 h.", "r²SCAN single point (13 atoms, 30 k-points): 9 s on 4 vCPUs (AMD EPYC).", "r²SCAN ΔSCF core-level binding energy from a ground state and a spin-polarised core-hole run, 3 runs (78 atoms, 5 k-points): 72 to 82 s each on 16 vCPUs (AMD EPYC), summing to 3.8 min.", "Together these used 34 vCPU-hours."]}}